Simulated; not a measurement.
{"formula": "Ba6PtCu", "space_group": "R-3", "property": "orbital make-up of the electronic states", "method": {"name": "r²SCAN, with Löwdin's projections of the states", "program": "our DFT code", "known_error": "In our tests on 61 crystals, our DFT code and VASP agreed within 0.05 eV on a centre and 1 point on a share nine times in ten, but another choice of orbitals often changes a share by 10 to 60% of itself, and typically moves a centre by 0.1 eV, or by 0.3 for an early metal's d and 0.7 for a metal's p."}, "notes": ["Our DFT code projects the states on free atoms' orbitals, made orthogonal by Löwdin's method, and our own script averages over energy, so counts and shares are approximate.", "The values leave out spin–orbit coupling.", "The remaining notes are on the crystal's structure and ground state.", "r²SCAN can give a metal moments that are too large, or that the real one lacks, and can choose the wrong order."], "caution": "Some of these results are doubtful; see the notes after them.", "values": {"filled_shells": null, "shares_at_the_fermi_level_percent": null}, "structure": {"cell": {"a": 7.942, "c": 22.65}, "sites": [["Ba", "18f", 0.0079, 0.325, 0.0813], ["Pt", "3a", 0, 0, 0], ["Cu", "3b", 0, 0, 0.5]], "relaxed_in": "r²SCAN", "starting_structure": "a calculated one from the Alexandria database"}, "ground_state": {"method": "r²SCAN", "program": "our DFT code", "energy_above_hull_meV_per_atom": 32, "magnetic_order": "ferromagnetic", "kind_of_order_is_decided_in_this_method": false}, "notes_on_the_results": {"notes": ["A run for this analysis departs from the ground state's: a moment differs by 0.49 μB. So one of the two isn't converged, or they are in different states. For that reason its figures, which follow, don't count as the crystal's values. Filled states per atom, of the shells that this analysis covers, with their centre, and in brackets their mean energies around the 10% and the 90% mark: Ba 5p, 6.0 electrons at −14.50 eV (−14.68 to −14.37); Pt 5d, 9.5 electrons at −3.10 eV (−3.19 to −2.87); Cu 3d, 9.9 electrons at −2.87 eV (−2.95 to −2.81). Energies are from the Fermi level, and states are counted down to −12 eV, or −17 for Ba 5p. A shell may have gaps between its marks, and a little weight in a distant band can pull either one far out.", "A run for this analysis departs from the ground state's: a moment differs by 0.49 μB. So one of the two isn't converged, or they are in different states. For that reason its figures, which follow, don't count as the crystal's values. States at the Fermi level, per eV and per atom of each element: Ba 5d 0.772, Pt 5d 0.052 and Cu 3d 0.027. So the states there are 77% Ba 5d, 1% Pt 5d and 22% in other orbitals. The d shell of Ba is wide enough to take in part of its neighbours' states, so its share can be too high. All the states, of both spins, per eV and atom: 0.756 at the Fermi level. Below it they average 1.013 over 0.3 eV and 0.749 over 1.5 eV, and above it 0.770 and 1.592. Within 1.5 eV of the Fermi level, and averaged over about 0.1 eV, that density is highest (2.47) at +0.80 eV, and stays above half of that from +0.48 to +1.48 eV. Unaveraged, it is under 0.002, as in a gap or a very light band, from about −2.42 to −1.42 eV.", "The remaining notes are on the crystal's structure and ground state.", "The magnetic order is undecided, since no order with opposed spins was tried.", "The moments vanish in a run with spin–orbit coupling, so the magnetic order that is given may exist only without it."]}, "run_times": {"this_property": ["Our DFT code, r²SCAN single point with density of states, 8 runs (8 atoms, 10×10×10 k-mesh for the density of states, spin-polarised): from 1.8 min (6×6×6 k-mesh) to 4.2 min (8×8×8 k-mesh) on 16 vCPUs (AMD EPYC), summing to 23 min.", "Of these, the runs added for the analysis of the shells (methods run: r²SCAN) used 3.0 vCPU-hours.", "Of these, the runs added for the analysis of the Fermi level (methods run: r²SCAN) used 3.1 vCPU-hours.", "A calculation may also rest on runs that weren't added for it."]}}